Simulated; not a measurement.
{"series": "Ions by the loss of Cl from MHF2Cl, in the gas", "what_changes": "the central atom, M", "about": "These values are gathered from the members' own records, and the series may have further members that aren't given here. A pair of members is compared in the methods that have both. The methods disagree on it if two put it in opposite orders, each by more than any stated margin, and it's otherwise too close to tell if one is within that margin. Signs are counted likewise. A percentage is null where the mean size is within the margin. Agreement between methods doesn't show that they're right.", "quantities": [{"quantity": "the threshold at 0 K of dissociative attachment, with the electron on what is lost, in eV", "methods_and_checks": ["A threshold is the least energy that an electron has to bring for the parts at rest, with no barrier or resonance calculated, and a negative one means that the step gives out energy. Single points in PySCF, in a triple-zeta basis with diffuse functions (quadruple zeta for CCSD(T)), on ωB97X-D3(BJ) structures, with a shared spin–orbit shift and, unless the value is vertical, zero-point energy. A member may never have been made. Each ion has the lowest form that any start reached. Other isomers weren't searched for, and may lie lower. Thresholds of attachment aren't checked against measurements."], "members": [{"member": "e⁻ + CHF2Cl → CHF2 + Cl⁻", "ωB97M-V": 0.12, "PBE0-D3(BJ)": 0.09, "r²SCAN-D4": -0.02, "B2GP-PLYP-D3(BJ)": 0.02, "CCSD(T)": 0.12}, {"member": "e⁻ + SiHF2Cl → SiHF2 + Cl⁻", "ωB97M-V": 1.48, "PBE0-D3(BJ)": 1.37, "r²SCAN-D4": 1.34, "B2GP-PLYP-D3(BJ)": 1.42, "CCSD(T)": 1.5}, {"member": "e⁻ + GeHF2Cl → GeHF2 + Cl⁻", "ωB97M-V": 0.5, "PBE0-D3(BJ)": 0.54, "r²SCAN-D4": 0.48, "B2GP-PLYP-D3(BJ)": 0.58, "CCSD(T)": 0.65}], "agreement": {"margin": 0.05, "all methods": {"on_each_member's_sign": {"agree": 2, "disagree": 0, "too_close_to_tell": 1}, "on_each_pair's_order": {"agree": 3, "disagree": 0}}, "PBE0-D3(BJ) against ωB97M-V": {"on_each_member's_sign": {"agree": 3, "disagree": 0}, "on_each_pair's_order": {"agree": 3, "disagree": 0}, "mean_difference": -0.0333, "mean_absolute_difference_as_percent_of_the_mean_size": 8.6, "mean_absolute_difference_in_changes_between_members_as_percent_of_their_mean_size": 11.0}, "r²SCAN-D4 against ωB97M-V": {"on_each_member's_sign": {"agree": 2, "disagree": 0, "too_close_to_tell": 1}, "on_each_pair's_order": {"agree": 3, "disagree": 0}, "mean_difference": -0.1, "mean_absolute_difference_as_percent_of_the_mean_size": 14.3, "mean_absolute_difference_in_changes_between_members_as_percent_of_their_mean_size": 8.8}, "B2GP-PLYP-D3(BJ) against ωB97M-V": {"on_each_member's_sign": {"agree": 2, "disagree": 0, "too_close_to_tell": 1}, "on_each_pair's_order": {"agree": 3, "disagree": 0}, "mean_difference": -0.0267, "mean_absolute_difference_as_percent_of_the_mean_size": 11.4, "mean_absolute_difference_in_changes_between_members_as_percent_of_their_mean_size": 13.2}, "CCSD(T) against ωB97M-V": {"on_each_member's_sign": {"agree": 3, "disagree": 0}, "on_each_pair's_order": {"agree": 3, "disagree": 0}, "mean_difference": 0.0567, "mean_absolute_difference_as_percent_of_the_mean_size": 8.1, "mean_absolute_difference_in_changes_between_members_as_percent_of_their_mean_size": 11.0}}}, {"quantity": "the threshold at 0 K of dissociative ionisation, in eV", "methods_and_checks": ["A threshold is the least energy that an electron has to bring for the parts at rest, with no barrier or resonance calculated, and a negative one means that the step gives out energy. Single points in PySCF, in a triple-zeta basis with diffuse functions (quadruple zeta for CCSD(T)), on ωB97X-D3(BJ) structures, with a shared spin–orbit shift and, unless the value is vertical, zero-point energy. A member may never have been made. Each ion has the lowest form that any start reached. Other isomers weren't searched for, and may lie lower. The check that follows covers only the members that are marked as within it. On 16 measured thresholds of dissociative ionisation (of halomethanes, three hydrides and three carbonyls), ωB97M-V is off by a mean of 0.25 eV (2.1%), which passes the limit of 3% that was set beforehand, as do its trends."], "members": [{"member": "e⁻ + CHF2Cl → CHF2⁺ + Cl + 2 e⁻", "note": "It's within the check.", "ωB97M-V": 12.3, "PBE0-D3(BJ)": 12.39, "r²SCAN-D4": 12.38, "B2GP-PLYP-D3(BJ)": 12.24, "CCSD(T)": 12.32}, {"member": "e⁻ + SiHF2Cl → SiHF2⁺ + Cl + 2 e⁻", "ωB97M-V": 13.33, "PBE0-D3(BJ)": 13.4, "r²SCAN-D4": 13.45, "B2GP-PLYP-D3(BJ)": 13.28, "CCSD(T)": 13.37}, {"member": "e⁻ + GeHF2Cl → GeHF2⁺ + Cl + 2 e⁻", "ωB97M-V": 13.05, "PBE0-D3(BJ)": 13.08, "r²SCAN-D4": 13.15, "B2GP-PLYP-D3(BJ)": 13.04, "CCSD(T)": 13.09}], "agreement": {"margin": 0.05, "all methods": {"on_each_member's_sign": {"agree": 3, "disagree": 0}, "on_each_pair's_order": {"agree": 3, "disagree": 0}}, "PBE0-D3(BJ) against ωB97M-V": {"on_each_member's_sign": {"agree": 3, "disagree": 0}, "on_each_pair's_order": {"agree": 3, "disagree": 0}, "mean_difference": 0.0633, "mean_absolute_difference_as_percent_of_the_mean_size": 0.5, "mean_absolute_difference_in_changes_between_members_as_percent_of_their_mean_size": 5.8}, "r²SCAN-D4 against ωB97M-V": {"on_each_member's_sign": {"agree": 3, "disagree": 0}, "on_each_pair's_order": {"agree": 3, "disagree": 0}, "mean_difference": 0.1, "mean_absolute_difference_as_percent_of_the_mean_size": 0.8, "mean_absolute_difference_in_changes_between_members_as_percent_of_their_mean_size": 3.9}, "B2GP-PLYP-D3(BJ) against ωB97M-V": {"on_each_member's_sign": {"agree": 3, "disagree": 0}, "on_each_pair's_order": {"agree": 3, "disagree": 0}, "mean_difference": -0.04, "mean_absolute_difference_as_percent_of_the_mean_size": 0.3, "mean_absolute_difference_in_changes_between_members_as_percent_of_their_mean_size": 4.9}, "CCSD(T) against ωB97M-V": {"on_each_member's_sign": {"agree": 3, "disagree": 0}, "on_each_pair's_order": {"agree": 3, "disagree": 0}, "mean_difference": 0.0333, "mean_absolute_difference_as_percent_of_the_mean_size": 0.3, "mean_absolute_difference_in_changes_between_members_as_percent_of_their_mean_size": 1.9}}}, {"quantity": "the threshold at 0 K of dissociative attachment, with the electron on what remains, in eV", "methods_and_checks": ["A threshold is the least energy that an electron has to bring for the parts at rest, with no barrier or resonance calculated, and a negative one means that the step gives out energy. Single points in PySCF, in a triple-zeta basis with diffuse functions (quadruple zeta for CCSD(T)), on ωB97X-D3(BJ) structures, with a shared spin–orbit shift and, unless the value is vertical, zero-point energy. A member may never have been made. Each ion has the lowest form that any start reached. Other isomers weren't searched for, and may lie lower. Thresholds of attachment aren't checked against measurements."], "members": [{"member": "e⁻ + CHF2Cl → CHF2⁻ + Cl", "ωB97M-V": 2.96, "PBE0-D3(BJ)": 3.13, "r²SCAN-D4": 3.08, "B2GP-PLYP-D3(BJ)": 2.93, "CCSD(T)": 2.94}, {"member": "e⁻ + SiHF2Cl → SiHF2⁻ + Cl", "ωB97M-V": 3.25, "PBE0-D3(BJ)": 3.28, "r²SCAN-D4": 3.39, "B2GP-PLYP-D3(BJ)": 3.32, "CCSD(T)": 3.31}, {"member": "e⁻ + GeHF2Cl → GeHF2⁻ + Cl", "ωB97M-V": 1.43, "PBE0-D3(BJ)": 1.51, "r²SCAN-D4": 1.55, "B2GP-PLYP-D3(BJ)": 1.51, "CCSD(T)": 1.54}], "agreement": {"margin": 0.05, "all methods": {"on_each_member's_sign": {"agree": 3, "disagree": 0}, "on_each_pair's_order": {"agree": 3, "disagree": 0}}, "PBE0-D3(BJ) against ωB97M-V": {"on_each_member's_sign": {"agree": 3, "disagree": 0}, "on_each_pair's_order": {"agree": 3, "disagree": 0}, "mean_difference": 0.0933, "mean_absolute_difference_as_percent_of_the_mean_size": 3.7, "mean_absolute_difference_in_changes_between_members_as_percent_of_their_mean_size": 7.7}, "r²SCAN-D4 against ωB97M-V": {"on_each_member's_sign": {"agree": 3, "disagree": 0}, "on_each_pair's_order": {"agree": 3, "disagree": 0}, "mean_difference": 0.127, "mean_absolute_difference_as_percent_of_the_mean_size": 5.0, "mean_absolute_difference_in_changes_between_members_as_percent_of_their_mean_size": 1.1}, "B2GP-PLYP-D3(BJ) against ωB97M-V": {"on_each_member's_sign": {"agree": 3, "disagree": 0}, "on_each_pair's_order": {"agree": 3, "disagree": 0}, "mean_difference": 0.04, "mean_absolute_difference_as_percent_of_the_mean_size": 2.4, "mean_absolute_difference_in_changes_between_members_as_percent_of_their_mean_size": 6.0}, "CCSD(T) against ωB97M-V": {"on_each_member's_sign": {"agree": 3, "disagree": 0}, "on_each_pair's_order": {"agree": 3, "disagree": 0}, "mean_difference": 0.05, "mean_absolute_difference_as_percent_of_the_mean_size": 2.5, "mean_absolute_difference_in_changes_between_members_as_percent_of_their_mean_size": 7.1}}}]}